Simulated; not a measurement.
{"subject": "Diffusion of one Ta adatom on monolayer WSe₂ under 3% of biaxial tension", "series": ["Adatoms on monolayer WSe₂ under 3% of biaxial tension, in which the adatom changes", "Ta adatoms on monolayer WSe₂, under strain, in which the biaxial strain changes"], "substrate": "The cell has W₁₆Se₃₂ and one adatom, in 13.59 × 13.59 Å at 60°, and is 18.8 Å high. The sheet is free-standing, with no atom held, and its unstrained r²SCAN+rVV10 lattice constant is 3.299 Å. The clean slab was relaxed in each semilocal method, also from one random shake, which found nothing lower by over 0.02 eV.", "method": {"r²SCAN+rVV10": "Plane-wave PAW in the DFT code, with a cutoff of 450 eV (the middle of a smooth one), 2 × 2 k-points centred on Γ, Gaussian smearing of 0.01 eV extrapolated to zero, and a dipole correction. Spin is collinear, with a free moment. Each site and saddle is converged to 0.03 eV/Å on DFT's own forces, and each saddle's DFT curvature along its path is negative or nearly zero, unless a doubt says otherwise. Forces had an SCF tolerance of 1e-6 eV an atom, which is looser than the default. Each energy had the default, and the program's search for lower electronic states.", "rev-vdW-DF2": "Converged in the same way at its own lattice constant (+0.2%), with a cutoff of 420 eV. Its points began at r²SCAN+rVV10's, and it had no search of its own for other sites or paths.", "PBEsol": "Converged in the same way at its own lattice constant (-0.9%), with a cutoff of 420 eV. Its points began at r²SCAN+rVV10's, and it had no search of its own for other sites or paths.", "HSE06+D3(BJ)": "Single points on r²SCAN+rVV10's structures, at 420 eV, with the search for lower electronic states. D3 has its published weights, under which its coefficients can jump along a path, so the barriers are HSE06's without it. Only each route's highest saddle was repeated.", "search": "The learned potential PET-MAD-S v1.6.0, corrected to this case's 15 r²SCAN+rVV10 points, proposed the structures. From 7 unlike places it found 2 sites and traced 8 paths between sites. Exchange with the surface's atoms isn't covered. Every energy here is DFT's, but which sites a saddle joins, and the stability of each point in other directions, rest on that corrected potential.", "left_out": "The energies have no zero-point or thermal part, and no spin–orbit coupling. The cell is neutral, and the surface has no defects but those named."}, "known_errors": ["Against 87 measured barriers on flat faces, mostly of metals, r²SCAN+rVV10's median error is 26% (0.08 eV), more often too high than too low, which misses our mark of 20%. Between cases that share an adatom or a substrate and differ by over 0.1 eV, it has the right order in 169 of 186 pairs, with a mean error of 47% of the mean difference. The measurements have errors too, and those of different laboratories sometimes differ severalfold. Only 9 of them aren't on metals (Ge(001), Si(001), TiO2(110), graphene), and there the median error is 31% (0.09 eV), or 26% in PBEsol.", "Against 26 measured adsorption energies of metal atoms, nearly all on metals, r²SCAN+rVV10's median error is 26% (0.53 eV; always guessing the measured median gives 15%), and it binds too strongly in 21. That misses our mark of 10%.", "A harder search from other starts, begun on another potential, was made for 10 random cases of this sort. It changed 1 of 8 barriers by over 0.03 eV (+0.03 eV), and 1 more had a value in only one of the searches. Rearranged structures are only met by chance, and it met one over 0.1 eV below the usual search's lowest in none of those cases. In one its lowest site was 0.4 eV (15%) higher.", "In 5 random cases on sheets, a wider cell changed barriers by a mean of 0.01 eV (2% of their mean size) and at most 0.02 eV, and adsorption energies by a mean of 0.03 eV (1% of their mean size) and at most 0.08 eV. In 1 case the larger cell gave no barrier."], "meanings": "An adsorption energy is from the clean slab and the free atom, and is negative where the atom binds. A barrier for hopping is the highest saddle on the lowest route that was found from the adatom's lowest site to a copy of it, less that site's energy. A structure counts as rearranged, and not as a site, if an atom of the slab has left its place, or if the adatom lies over 2 Å below where it would touch the slab from above (by covalent radii).", "doubts": ["Some of these results are doubtful; see the notes after them."], "energies_eV": {"adsorption energy": {"r²SCAN+rVV10": -2.571, "rev-vdW-DF2": -2.692, "PBEsol": -3.084, "HSE06+D3(BJ)": -2.675}, "adsorption energy in the rearranged structure": {"r²SCAN+rVV10": -4.855}}, "not_found": ["r²SCAN+rVV10 has no barrier for hopping in the easiest direction, as the paths that were tried lead down into a rearranged structure."], "agreement_between_methods": ["The adsorption energy spans 0.513 eV among these 4 methods, or 19% of their mean size.", "They agree on the sign of each energy that more than one of them gives."], "sites_and_saddles_in_r²SCAN+rVV10": {"lowest site": {"nearest_neighbours_A": "1 Se at 2.39, 2 Se at 2.45, 1 W at 2.49", "height_over_the_clean_slab's_outermost_atom_A": 0.6, "most_displaced_atom_of_the_slab": "W, by 0.76 Å", "adatom's_Bader_charge_e": 1.18, "adatom's_Hirshfeld_moment_muB": 0.42, "cell's_moment_muB": 1.0, "highest_filled_and_lowest_empty_level_at_the_sampled_k_points_from_the_vacuum_eV": {"r²SCAN+rVV10": [-4.39, -4.1], "HSE06+D3(BJ)": [-4.54, -3.94]}, "atoms_around_the_adatom_A": "Ta 0.00 0.00 0.00; Se -2.06 1.19 -0.22; Se 0.10 -2.39 -0.50; Se 2.12 1.11 -0.50; W 0.79 -0.45 -2.32; Se -1.32 0.76 -3.49; W -3.31 -0.10 -2.14; W -1.57 2.92 -2.14; Se -3.34 -2.08 -0.56; Se 0.13 3.94 -0.56; Se 3.47 -2.00 -0.70; W -1.68 -3.13 -2.21; W 1.87 3.02 -2.21"}, "rearranged structure": {"energy_over_the_lowest_site_eV": -2.284, "nearest_neighbours_A": "1 Se at 2.32, 2 W at 2.67, 2 Se at 2.68", "height_over_the_clean_slab's_outermost_atom_A": 0.23, "most_displaced_atom_of_the_slab": "Se, by 2.14 Å, with its neighbours 1 Ta at 2.32 Å", "adatom's_Bader_charge_e": 1.26, "adatom's_Hirshfeld_moment_muB": 0.24, "cell's_moment_muB": 1.0, "highest_filled_and_lowest_empty_level_at_the_sampled_k_points_from_the_vacuum_eV": {"r²SCAN+rVV10": [-5.35, -4.84]}, "atoms_around_the_adatom_A": "Ta 0.00 0.00 0.00; Se 1.23 -0.71 1.84; W -1.00 -1.45 -2.01; W 0.75 1.59 -2.00; Se -0.97 2.49 -0.22; Se -2.64 -0.41 -0.22; W 2.31 -1.33 -1.86; Se -0.97 -3.35 -0.30; Se 2.42 2.52 -0.30; W -2.68 1.55 -1.89; Se 0.70 -0.40 -3.59; Se 2.38 -3.31 -0.26; Se 4.06 -0.40 -0.26"}}, "clean_surface": {"band_edges_on_a_Γ_centred_3x3_mesh_from_the_vacuum_eV": {"r²SCAN+rVV10": [-5.46, -4.14], "HSE06+D3(BJ)": [-5.61, -3.97]}, "the_same_at_the_k_points_of_the_adatom's_runs,_which_can_miss_the_edges": {"r²SCAN+rVV10": [-5.46, -3.9], "HSE06+D3(BJ)": [-5.64, -3.7]}}, "free_atom": {"moment_muB": {"r²SCAN+rVV10": 3.0, "rev-vdW-DF2": 3.0, "PBEsol": 3.0, "HSE06+D3(BJ)": 3.0}}, "notes_on_the_results": {"doubts": ["The search met a structure in which the atom has gone beneath the surface, or displaced or reacted with its atoms, and which is 2.28 eV lower in r²SCAN+rVV10. So any barriers are those of a metastable adatom, and the barrier to that structure, which wasn't calculated, may be lower."]}, "run_times": ["r²SCAN+rVV10 scan of a sheet's lattice constant in the DFT code (3 atoms): 15 s on 8 vCPUs (AMD EPYC).", "r²SCAN+rVV10 relaxation of a clean slab (48 atoms): 186 s on 16 vCPUs (AMD EPYC).", "search for sites and paths on the learned potential PET-MAD-S v1.6.0 (49 atoms): 200 s on 8 vCPUs (Intel Xeon).", "r²SCAN+rVV10 single points that steer the search in the DFT code (49 atoms): 18 s on one H100.", "search for sites and paths on the learned potential PET-MAD-S v1.6.0, corrected to the DFT points so far, 3 runs (49 atoms): 261 to 1,937 s each on 8 vCPUs (AMD EPYC).", "r²SCAN+rVV10 points that settle a minimum, and its search for lower states, in the DFT code, 3 runs (49 atoms): 33 to 53 s each on one H100.", "r²SCAN+rVV10 single point of a clean slab, with the search for lower states, in the DFT code (48 atoms): 352 s on 16 vCPUs (Intel Xeon).", "r²SCAN+rVV10 states of a free atom in the DFT code (1 atoms): 49 s on 8 vCPUs (AMD EPYC).", "r²SCAN+rVV10 single point of a clean slab, for its band edges, in the DFT code (48 atoms): 9 s on one H200.", "rev-vdW-DF2 scan of a sheet's lattice constant in the DFT code (3 atoms): 22 s on 8 vCPUs (AMD EPYC).", "rev-vdW-DF2 relaxation of a clean slab, 2 runs (48 atoms): 13 to 69 s each on 16 vCPUs (AMD EPYC).", "rev-vdW-DF2 single point of a clean slab, with the search for lower states, in the DFT code (48 atoms): 51 s on 16 vCPUs (AMD EPYC).", "rev-vdW-DF2 states of a free atom in the DFT code (1 atoms): 31 s on 8 vCPUs (AMD EPYC).", "rev-vdW-DF2 points that settle a minimum, and its search for lower states, in the DFT code (49 atoms): 38 s on one H100.", "PBEsol scan of a sheet's lattice constant in the DFT code (3 atoms): 18 s on 8 vCPUs (AMD EPYC).", "PBEsol relaxation of a clean slab, 2 runs (48 atoms): 8 to 54 s each on 16 vCPUs (AMD EPYC).", "PBEsol single point of a clean slab, with the search for lower states, in the DFT code (48 atoms): 47 s on 16 vCPUs (AMD EPYC).", "PBEsol states of a free atom in the DFT code (1 atoms): 16 s on 8 vCPUs (AMD EPYC).", "PBEsol points that settle a minimum, and its search for lower states, in the DFT code (49 atoms): 45 s on one H100.", "HSE06+D3(BJ) single point of a clean slab, with the search for lower states, in the DFT code (48 atoms): 40 s on one H200.", "HSE06+D3(BJ) states of a free atom in the DFT code (1 atoms): 51 s on 8 vCPUs (AMD EPYC).", "HSE06+D3(BJ) single point of a clean slab, for its band edges, in the DFT code (48 atoms): 11 s on one H200.", "HSE06+D3(BJ) single points, with the search for lower states, in the DFT code (49 atoms): 38 s on one H100."]}